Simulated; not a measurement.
{"formula": "TlCu(SO4)(OH)", "space_group": "P2_1/m", "property": "infrared spectrum", "method": {"name": "r²SCAN+rVV10, from the harmonic vibrations at Γ and the Born charges, with those charges from Berry phases, and with the electronic permittivity in HSE06", "program": "dft", "known_error": "In our tests of r²SCAN on 200 measured infrared and Raman lines of 41 crystals, half of the frequencies were within 1.6% and nine in ten within 7%, soft ones worst, but no intensity was compared with a measurement; none of those tests was on a magnet."}, "notes": ["In our tests HSE06's electronic permittivity was 5% below the measured one in MnO, and 7 to 25% below PBEsol+U's in four oxides.", "By symmetry, the optical modes are 15Ag + 9Bg, seen in Raman spectra alone; and 11Au + 16Bu, seen in infrared spectra alone.", "Only a few kinds of bond are examined in naming a mode's motion, so it may also stretch others.", "The magnetic order has less symmetry than the atoms, and the modes are averaged over its domains, so any splitting that it causes is left out.", "The lines are at their harmonic, transverse frequencies. Stability away from Γ wasn't calculated. Intensities are areas, averaged over directions and for a mole of the formula as it's written. A relative one has the largest as 100, and is null where symmetry forbids the line. Brackets give the direction of the field that is absorbed. Only the main shares of the kinetic energy are given.", "Harmonic stretches of bonds to H lie several per cent above the real ones.", "The values leave out spin–orbit coupling.", "The remaining notes are on the crystal's structure and ground state.", "Without a U, the gap in r²SCAN+rVV10 of a compound with moments on an open d shell can be several times too narrow.", "r²SCAN+rVV10 can choose the wrong magnetic order, or give one to a crystal that really has none."], "caution": "Some of these results are doubtful; see the notes after them.", "structure": {"cell": {"a": 4.442, "b": 5.809, "c": 8.77, "beta": 95.22}, "sites": [["Tl", "2e", 0.114, 0.25, 0.3963], ["Cu", "2a", 0, 0, 0], ["H", "2e", 0.4086, 0.25, 0.1072], ["S", "2e", 0.4864, 0.25, 0.7747], ["O", "2e", 0.1902, 0.25, 0.109], ["O", "2e", 0.6579, 0.25, 0.6396], ["O", "2e", 0.7094, 0.25, 0.9206], ["O", "4f", 0.3039, 0.0396, 0.783]], "relaxed_in": "r²SCAN+rVV10", "starting_structure": "a measured one from the Crystallography Open Database"}, "values": {"infrared_active_lines": 27, "strongest_line_cm-1": 1150, "its_intensity_km_per_mol": 898, "total_intensity_km_per_mol": 5207, "highest_polar_longitudinal_frequency_cm-1": 3665, "lines": [{"frequency_cm-1": 30, "symmetry": "Au (∥ b)", "relative_intensity": 3, "raman_active": false, "kinetic_energy": "Tl 45%, O 24%, Cu 21%"}, {"frequency_cm-1": 31, "symmetry": "Ag", "relative_intensity": null, "raman_active": true, "kinetic_energy": "Tl 99%"}, {"frequency_cm-1": 45, "symmetry": "Bu (⊥ b)", "relative_intensity": 2, "raman_active": false, "kinetic_energy": "Tl 46%, Cu 26%, O 20%"}, {"frequency_cm-1": 45, "symmetry": "Bg", "relative_intensity": null, "raman_active": true, "kinetic_energy": "Tl 99%"}, {"frequency_cm-1": 64, "symmetry": "Ag", "relative_intensity": null, "raman_active": true, "kinetic_energy": "Tl 96%"}, {"frequency_cm-1": 78, "symmetry": "Au (∥ b)", "relative_intensity": 7, "raman_active": false, "kinetic_energy": "O 65%, Cu 31%"}, {"frequency_cm-1": 83, "symmetry": "Bg", "relative_intensity": null, "raman_active": true, "kinetic_energy": "O 85%", "motion": "turns SO₄ groups"}, {"frequency_cm-1": 85, "symmetry": "Bu (⊥ b)", "relative_intensity": 12, "raman_active": false, "kinetic_energy": "O 39%, Tl 39%, S 17%"}, {"frequency_cm-1": 100, "symmetry": "Ag", "relative_intensity": null, "raman_active": true, "kinetic_energy": "O 69%, S 29%", "motion": "shifts SO₄ groups"}, {"frequency_cm-1": 102, "symmetry": "Au (∥ b)", "relative_intensity": 0, "raman_active": false, "kinetic_energy": "Cu 80%, O 19%"}, {"frequency_cm-1": 116, "symmetry": "Bg", "relative_intensity": null, "raman_active": true, "kinetic_energy": "O 86%", "motion": "turns SO₄ groups"}, {"frequency_cm-1": 121, "symmetry": "Bu (⊥ b)", "relative_intensity": 11, "raman_active": false, "kinetic_energy": "Cu 49%, O 38%"}, {"frequency_cm-1": 132, "symmetry": "Ag", "relative_intensity": null, "raman_active": true, "kinetic_energy": "O 85%"}, {"frequency_cm-1": 137, "symmetry": "Au (∥ b)", "relative_intensity": 3, "raman_active": false, "kinetic_energy": "O 76%, Cu 17%", "motion": "turns SO₄ groups"}, {"frequency_cm-1": 168, "symmetry": "Au (∥ b)", "relative_intensity": 0, "raman_active": false, "kinetic_energy": "Cu 84%"}, {"frequency_cm-1": 168, "symmetry": "Bu (⊥ b)", "relative_intensity": 1, "raman_active": false, "kinetic_energy": "O 69%, Cu 27%", "motion": "turns SO₄ groups"}, {"frequency_cm-1": 184, "symmetry": "Ag", "relative_intensity": null, "raman_active": true, "kinetic_energy": "O 81%, S 17%"}, {"frequency_cm-1": 213, "symmetry": "Bg", "relative_intensity": null, "raman_active": true, "kinetic_energy": "O 94%", "motion": "turns SO₄ groups"}, {"frequency_cm-1": 236, "symmetry": "Bu (⊥ b)", "relative_intensity": 5, "raman_active": false, "kinetic_energy": "O 47%, Cu 45%"}, {"frequency_cm-1": 275, "symmetry": "Ag", "relative_intensity": null, "raman_active": true, "kinetic_energy": "O 88%", "motion": "shifts OH groups"}, {"frequency_cm-1": 280, "symmetry": "Au (∥ b)", "relative_intensity": 4, "raman_active": false, "kinetic_energy": "O 75%, Cu 18%"}, {"frequency_cm-1": 284, "symmetry": "Bu (⊥ b)", "relative_intensity": 13, "raman_active": false, "kinetic_energy": "Cu 70%, O 28%"}, {"frequency_cm-1": 325, "symmetry": "Bu (⊥ b)", "relative_intensity": 2, "raman_active": false, "kinetic_energy": "O 77%", "motion": "shifts OH groups"}, {"frequency_cm-1": 423, "symmetry": "Ag", "relative_intensity": null, "raman_active": true, "kinetic_energy": "O 99%", "motion": "bends SO₄ groups"}, {"frequency_cm-1": 440, "symmetry": "Bu (⊥ b)", "relative_intensity": 0, "raman_active": false, "kinetic_energy": "O 99%", "motion": "bends SO₄ groups"}, {"frequency_cm-1": 448, "symmetry": "Bg", "relative_intensity": null, "raman_active": true, "kinetic_energy": "O 96%", "motion": "stretches Cu–O"}, {"frequency_cm-1": 470, "symmetry": "Ag", "relative_intensity": null, "raman_active": true, "kinetic_energy": "O 97%", "motion": "shifts OH groups"}, {"frequency_cm-1": 483, "symmetry": "Au (∥ b)", "relative_intensity": 0, "raman_active": false, "kinetic_energy": "O 94%", "motion": "bends SO₄ groups"}, {"frequency_cm-1": 508, "symmetry": "Bg", "relative_intensity": null, "raman_active": true, "kinetic_energy": "O 91%"}, {"frequency_cm-1": 541, "symmetry": "Au (∥ b)", "relative_intensity": 4, "raman_active": false, "kinetic_energy": "O 63%, Cu 26%", "motion": "shifts OH groups"}, {"frequency_cm-1": 546, "symmetry": "Bu (⊥ b)", "relative_intensity": 12, "raman_active": false, "kinetic_energy": "O 70%, Cu 20%", "motion": "stretches Cu–O"}, {"frequency_cm-1": 567, "symmetry": "Ag", "relative_intensity": null, "raman_active": true, "kinetic_energy": "O 75%, S 25%", "motion": "bends SO₄ groups"}, {"frequency_cm-1": 575, "symmetry": "Bu (⊥ b)", "relative_intensity": 16, "raman_active": false, "kinetic_energy": "O 74%, S 17%", "motion": "bends SO₄ groups"}, {"frequency_cm-1": 601, "symmetry": "Ag", "relative_intensity": null, "raman_active": true, "kinetic_energy": "O 70%, S 24%", "motion": "bends SO₄ groups"}, {"frequency_cm-1": 606, "symmetry": "Bu (⊥ b)", "relative_intensity": 19, "raman_active": false, "kinetic_energy": "O 67%, S 30%", "motion": "bends SO₄ groups"}, {"frequency_cm-1": 608, "symmetry": "Bg", "relative_intensity": null, "raman_active": true, "kinetic_energy": "O 79%, S 18%", "motion": "bends SO₄ groups"}, {"frequency_cm-1": 620, "symmetry": "Au (∥ b)", "relative_intensity": 18, "raman_active": false, "kinetic_energy": "O 80%, S 17%", "motion": "bends SO₄ groups"}, {"frequency_cm-1": 748, "symmetry": "Ag", "relative_intensity": null, "raman_active": true, "kinetic_energy": "H 82%, O 17%", "motion": "turns OH groups"}, {"frequency_cm-1": 769, "symmetry": "Bu (⊥ b)", "relative_intensity": 25, "raman_active": false, "kinetic_energy": "H 88%", "motion": "turns OH groups"}, {"frequency_cm-1": 869, "symmetry": "Bg", "relative_intensity": null, "raman_active": true, "kinetic_energy": "H 83%, O 16%", "motion": "turns OH groups"}, {"frequency_cm-1": 876, "symmetry": "Au (∥ b)", "relative_intensity": 47, "raman_active": false, "kinetic_energy": "H 82%, O 17%", "motion": "turns OH groups"}, {"frequency_cm-1": 884, "symmetry": "Ag", "relative_intensity": null, "raman_active": true, "kinetic_energy": "O 70%, S 26%", "motion": "stretches S–O"}, {"frequency_cm-1": 885, "symmetry": "Bu (⊥ b)", "relative_intensity": 89, "raman_active": false, "kinetic_energy": "O 75%, S 24%", "motion": "stretches S–O"}, {"frequency_cm-1": 1013, "symmetry": "Ag", "relative_intensity": null, "raman_active": true, "kinetic_energy": "O 83%, S 16%", "motion": "stretches S–O"}, {"frequency_cm-1": 1014, "symmetry": "Bu (⊥ b)", "relative_intensity": 49, "raman_active": false, "kinetic_energy": "O 85%, S 15%", "motion": "stretches S–O"}, {"frequency_cm-1": 1139, "symmetry": "Au (∥ b)", "relative_intensity": 87, "raman_active": false, "kinetic_energy": "O 53%, S 45%", "motion": "stretches S–O antisymmetrically"}, {"frequency_cm-1": 1142, "symmetry": "Bg", "relative_intensity": null, "raman_active": true, "kinetic_energy": "O 52%, S 44%", "motion": "stretches S–O antisymmetrically"}, {"frequency_cm-1": 1150, "symmetry": "Bu (⊥ b)", "relative_intensity": 100, "raman_active": false, "kinetic_energy": "O 55%, S 44%", "motion": "stretches S–O antisymmetrically"}, {"frequency_cm-1": 1165, "symmetry": "Ag", "relative_intensity": null, "raman_active": true, "kinetic_energy": "O 56%, S 44%", "motion": "stretches S–O antisymmetrically"}, {"frequency_cm-1": 3656, "symmetry": "Bu (⊥ b)", "relative_intensity": 50, "raman_active": false, "kinetic_energy": "H 94%", "motion": "stretches O–H"}, {"frequency_cm-1": 3659, "symmetry": "Ag", "relative_intensity": null, "raman_active": true, "kinetic_energy": "H 94%", "motion": "stretches O–H"}]}, "ground_state": {"method": "r²SCAN+rVV10", "program": "dft", "energy_above_hull_meV_per_atom": 0, "magnetic_order": "antiferromagnetic", "kind_of_order_is_decided_in_this_method": false}, "notes_on_the_results": {"notes": ["The second strongest line, at 885 cm⁻¹, is 89% as strong as the strongest, so a small error could make them change places.", "The Born charges, as means over directions and each element's atoms, are 1.89 for Tl, 2.00 for Cu, 0.49 for H, 3.83 for S and −1.64 for O. A line's dipole needn't follow from the mean Born charges, since their principal values run from 1.52 to 2.41 for Tl and from −2.97 to −0.97 for O."]}, "run_times": {"this_property": ["r²SCAN+rVV10 finite-difference Γ-point phonons with their ground state (36 atoms, 36 k-points, spin-polarised): 24 min on 16 vCPUs (AMD EPYC).", "r²SCAN+rVV10 single point with Berry-phase polarisation, 67 runs (36 atoms, 84 k-points, spin-polarised): 25 s to 3.0 min each on 16 vCPUs, summing to 87 min.", "HSE06 single point (36 atoms, 12 k-points, spin-polarised): 3.1 min on 16 vCPUs (Intel Xeon).", "HSE06 DFPT permittivity and Born charges with their ground state (36 atoms, 12 k-points, further k-points of its own for the field's response, spin-polarised): 11 min on 32 vCPUs (Intel Xeon).", "Together these used 36 vCPU-hours."]}}